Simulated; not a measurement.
{"material": "amorphous Si₈₇Al₁₃ oxynitride with 22% N", "nominal_atomic_percent": {"Al": 4.74, "N": 13.98, "O": 49.57, "Si": 31.71}, "how_its_cells_were_made": "The learned potential PET-MAD-S 1.6 cooled 6 melts of about 100 atoms (starting temperature 3700 to 4500 K) at 81 to 99 K/ps, with its pressure corrected to DFT's, to 45% of their starting temperature, and then to 300 K in a few ps. VASP, in r²SCAN+rVV10 without spin, then relaxed each glass's atoms and volume at 0 K. Springs kept the hot anions from pairing. So fast a quench leaves more disorder than a real glass has, and the composition may really crystallise or unmix.", "cell": "Number 5 of 6. One cell's values scatter about the glass's.", "atoms_in_the_cell": {"Al": 4, "N": 14, "O": 49, "Si": 32}, "structure": {"method": "A learned potential's quench, last relaxed in r²SCAN+rVV10 by our DFT code.", "cubic_cell_side_angstrom": 11.124, "positions_angstrom": {"Al": [[8.48, 6.03, 1.66], [8.64, 1.47, 6.55], [0.4, 7.93, 1.85], [6.76, 8.22, 0.88]], "N": [[4.97, 2.37, 1.93], [5.88, 9.04, 10.62], [4.42, 0.08, 6.44], [2.16, 4.24, 7.87], [9.13, 1.54, 1.88], [1.83, 7.15, 0.97], [1.88, 5.77, 5.41], [9.84, 1.25, 5.12], [8.01, 10.11, 0.82], [5.17, 1.21, 4.41], [4.45, 2.85, 6.56], [2.58, 10.63, 4.34], [5.05, 0.19, 0.01], [3.39, 5.87, 10.04]], "O": [[1.5, 9.52, 1.88], [8.33, 5.63, 5.12], [10.59, 6.79, 5.24], [3.96, 10.22, 8.81], [1.91, 10.63, 7.03], [0.9, 7.58, 3.42], [9.5, 9.8, 9.66], [8.54, 4.34, 1.58], [8.99, 3.28, 6.13], [9.17, 10.41, 3.3], [6.92, 1.44, 6.55], [7.45, 7.42, 7.73], [1.26, 4.86, 10.65], [8.29, 9.88, 7.36], [5.34, 4.51, 0.24], [1.72, 8.34, 5.79], [3.03, 9.28, 10.87], [0.59, 2.43, 1.06], [7.8, 6.96, 0.45], [0.55, 3.35, 5.64], [2.97, 0.48, 1.81], [9.3, 0.98, 8.07], [0.87, 6.58, 8.83], [7.33, 0.11, 9.54], [3.06, 1.56, 8.34], [4.52, 5.64, 6.32], [3.14, 4.76, 1.54], [10.62, 11.02, 0.52], [4.08, 4.46, 4.3], [8.47, 8.2, 5.37], [10.24, 8.45, 0.82], [0.39, 0.46, 2.96], [4.62, 3.78, 8.96], [6.49, 3.96, 5.37], [4.03, 7.14, 4.11], [10.83, 5.19, 7.18], [0.04, 10.06, 5.07], [5.08, 9.54, 4.27], [6.25, 5.9, 9.46], [9.17, 6.01, 9.13], [7.3, 2.77, 3.32], [7.53, 4.79, 7.59], [9.17, 6.89, 3.0], [6.23, 7.86, 2.53], [3.93, 8.75, 2.08], [10.03, 7.83, 7.54], [9.87, 3.54, 3.63], [6.73, 0.39, 2.53], [3.44, 2.53, 0.09]], "Si": [[1.93, 5.36, 9.22], [4.23, 3.64, 1.05], [3.52, 3.09, 7.98], [4.88, 8.27, 3.3], [0.99, 7.15, 4.94], [7.83, 4.47, 6.07], [10.24, 2.88, 5.04], [10.36, 11.12, 4.17], [9.65, 9.77, 0.15], [8.25, 0.07, 2.18], [4.1, 1.27, 0.9], [6.03, 1.78, 3.08], [1.93, 10.87, 2.77], [5.38, 1.46, 6.11], [2.39, 5.67, 0.4], [2.69, 8.57, 1.11], [10.75, 1.3, 1.33], [9.13, 6.93, 4.6], [8.64, 10.79, 8.68], [8.57, 8.34, 7.0], [4.94, 4.18, 5.68], [7.6, 6.06, 8.6], [8.71, 3.08, 2.55], [4.92, 5.08, 9.89], [1.1, 4.63, 6.52], [6.63, 10.58, 10.85], [10.49, 6.42, 8.22], [4.41, 9.88, 10.31], [3.3, 0.07, 7.7], [3.54, 5.87, 4.98], [1.58, 9.93, 5.61], [4.28, 10.87, 4.76]]}}, "density": {"method": "The volume that VASP's r²SCAN+rVV10 gave after the learned potential's quench.", "known_error": "It was 4% from the measured density (root mean square) in 45 oxide glasses and dense films.", "g_per_cm3": 2.4}, "thermal_conductivity": {"method": "Calculated by the harmonic theory of Allen and Feldman, in r²SCAN+rVV10 without spin, by our plane-wave PAW DFT code. That relaxed the cell's atoms again at its volume, to 0.003 eV/Å, and found its force constants by perturbation theory, at 500 eV and Γ. They were interpolated to 4×4×4 wavevectors, with the long-ranged forces of the Born charges. A mode's diffusivity sums its couplings to the others by the heat flux, and we gave that sum's delta function a Gaussian's standard deviation of 1.6 meV, which is four spacings of the lower half of the modes. The modes have Bose–Einstein statistics, and the structure is frozen at every temperature. Anharmonicity, the long free paths of sound waves, any electrons' heat and a film's interfaces are left out.", "known_error": "It usually reads low, and it failed its check on films. For about 55 bulk oxide glasses at room temperature, it gave a median 0.8 of the measured value, and 0.65 to 1.1 for eight in ten. About a quarter of those were measured as diffusivities, which we multiplied by our own heat capacities. For 19 oxide and nitride films the median was 0.8 too, but that range was 0.5 to 1.6, and it predicted the changes between one laboratory's films no better than assuming none. In–Zn and In–Ga–Zn oxides read 0.45 to 0.75, and no oxide of Hf or Zr could be checked. Other temperatures are nearly unchecked, and the cold values can be much lower still, as Si₃N₄'s was at 100 K.", "at_300_k_w_per_m_k": 0.878, "along_x_y_and_z_at_300_k_w_per_m_k": [0.927, 0.852, 0.857], "by_temperature_w_per_m_k": {"100 K": 0.4, "150 K": 0.579, "200 K": 0.708, "250 K": 0.805, "300 K": 0.878, "400 K": 0.981, "500 K": 1.05, "600 K": 1.09}}, "dielectric_response": {"method": "Perturbation theory in r²SCAN+rVV10 by our DFT code, on a shifted 2×2×2 mesh, with the ions' part from the harmonic modes at Γ. One soft mode can dominate that part in a cell.", "known_error": "These weren't themselves checked against measurements. In 356 oxide cells both constants were a median 2% above those of a method in VASP, whose static constant erred by about 25% against measured oxides. That one was 1.6 to 1.8 times too high for five of nine films with much La or Zr, and only 0.4 to 0.6 of the four highest measured constants, those of Nb₂O₅, SrTa₂O₆, LaLuO₃ and a bismuth borate.", "electronic_dielectric_constant": 2.49, "static_dielectric_constant": 4.77, "mean_born_charges_e": {"Al": 2.66, "N": -2.01, "O": -1.67, "Si": 3.1}}, "run_times": ["r²SCAN+rVV10 relaxation, perturbation theory with a field and Allen–Feldman sums in our DFT code (99 atoms): 343 s on 16 vCPUs (AMD EPYC)."]}